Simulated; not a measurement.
{"formula": "BaSm2ZnO5", "space_group": "Pnma", "property": "relaxed structure and ground state", "method": {"name": "r²SCAN+rVV10", "program": "our DFT code", "in_general": "The crystal is relaxed with density functional theory in our DFT code, a plane-wave PAW code, using r²SCAN+rVV10, with spin. That is r²SCAN, a meta-GGA functional, with the nonlocal rVV10 term for dispersion forces. DFT starts from a learned potential's guess (PET-MAD or PET-OMat) where that lies near the starting structure, and from the starting structure too where the guess goes far. A few collinear magnetic orders are tried wherever a moment survives, and the relaxation keeps the starting symmetry unless such an order lowers it. All this is at 0 K, for perfectly ordered crystals, without zero-point energy, spin–orbit coupling or a Hubbard U.", "caveats": ["Holding 4f in the core leaves false steps in formation energy. Beyond La's own error against measurement, our sesquioxides in plain r²SCAN are bound too weakly by 0.4 eV for each Pr, 0.25 for Nd and 0.1 for Sm, and too strongly by up to 0.1 for Tb to Er and 0.2 for Tm.", "The steps are smaller in alloys. The energy above competing phases mostly cancels these steps. A frozen 4f shell overstates the lanthanides' contraction. In our r²SCAN tests against measured cells, insulators' volumes were typically 2% too large with Pr or Nd and 1 to 2% too small with Dy to Tm, against 0.5% too large with Y, La or Lu.", "Our PAW files hold the 4f electrons of Sm in the core, as those of a trivalent ion, so its 4f moments and levels are left out unless a method treats that shell by name."]}, "notes": ["Sm is calculated as trivalent, with its 4f electrons held in the core, so their moment and levels are left out. Its PAW file is pslibrary's, regenerated by Quantum ESPRESSO 7.5's atomic code with an added f projector that was set by agreement with VASP.", "Holding 4f in the core leaves false steps in formation energy. Beyond La's own error against measurement, our sesquioxides in plain r²SCAN are bound too weakly by 0.4 eV for each Pr, 0.25 for Nd and 0.1 for Sm, and too strongly by up to 0.1 for Tb to Er and 0.2 for Tm. Gd's and Lu's, with 4f in the valence, are 0.15 and 0.2 too weak on that scale. The steps are smaller in alloys. The energy above competing phases mostly cancels these steps. A frozen 4f shell overstates the lanthanides' contraction. In our r²SCAN tests against measured cells, insulators' volumes were typically 2% too large with Pr or Nd and 1 to 2% too small with Dy to Tm, against 0.5% too large with Y, La or Lu."], "values": {"volume_Å3_per_atom": 14.43, "density_g_per_cm3": 7.46, "band_gap_eV": 3.48, "least_direct_gap_eV": 3.48, "magnetic_order_without_4f_moments": "none"}, "structure": {"cell": {"a": 12.512, "b": 5.789, "c": 7.17}, "sites": [["Ba", "4c", 0.0984, 0.25, 0.0764], ["Sm", "4c", 0.2071, 0.25, 0.6196], ["Sm", "4c", 0.4251, 0.25, 0.8993], ["Zn", "4c", 0.3494, 0.25, 0.3092], ["O", "4c", 0.401, 0.25, 0.5684], ["O", "8d", 0.0648, 0.5066, 0.6706], ["O", "8d", 0.2246, 0.0049, 0.354]], "relaxed_in": "r²SCAN+rVV10", "starting_structure": "a measured one from the Crystallography Open Database", "before_relaxation": {"space_group": "Pnma", "cell": {"a": 12.588, "b": 5.812, "c": 7.204}, "sites": [["Ba", "4c", 0.0988, 0.25, 0.0754], ["Sm", "4c", 0.208, 0.25, 0.6186], ["Sm", "4c", 0.425, 0.25, 0.8965], ["Zn", "4c", 0.3501, 0.25, 0.311], ["O", "4c", 0.4004, 0.25, 0.5663], ["O", "8d", 0.0708, 0.5226, 0.6692], ["O", "8d", 0.2174, 0.002, 0.3566]]}}, "measured": ["Measured at an unlisted temperature: a = 12.588 Å, b = 5.812 Å and c = 7.204 Å (Kaduk et al., Journal of Research of the National Institute of Standards and Technology, 1999; COD 1521347). The relaxed volume is 1.5% smaller. In the measured cell, the relaxed fractional coordinates put every atom within 0.12 Å of its measured place."], "notes_on_the_results": {"notes": ["Relaxed BaSm₂ZnO₅: space group Pnma, 36 atoms in the primitive cell, 14.43 Å³ per atom, 7.46 g/cm³", "Neighbours: Ba has 11 O at 2.68 to 3.29 Å and 1 Zn at 3.22 Å. Sm1 and Sm2 have 7 O at 2.35 to 2.45 Å and 1 Zn at 2.85 to 3.09 Å. Zn has 5 O (1 at 1.97, 2 at 2.03 and 2 at 2.13 Å) and 2 Sm at 2.85 and 3.09 Å [ZnO₅ square pyramid]. O1 has 1 Zn at 1.97 Å, 2 Sm at 2.39 and 2.45 Å and 3 Ba (1 at 2.68 and 2 at 2.90 Å). O2 and O3 have 1 Zn at 2.03 to 2.13 Å, 3 Sm at 2.35 to 2.41 Å and 2 Ba at 2.91 to 3.29 Å. The shortest Sm–Sm distance is 3.38 Å, Ba–Sm 3.55 Å and Ba–Ba 3.95 Å.", "Formation energy: −3.164 eV per atom, from bcc Ba (space group Im-3m), rhombohedral Sm (space group R-3m), hcp Zn (space group P6_3/mmc) and O₂ molecules.", "Magnetism: no moments survive from a start with parallel spins. Sm's 4f moment is left out, since its 4f electrons are held in the core.", "Band gap (r²SCAN+rVV10): 3.48 eV, direct, at Γ."]}, "run_times": {"this_calculation": ["The learned potential PET-OMat, first guess at the structure, which DFT may not use (36 atoms): 8 s on 4 vCPUs (Intel Xeon).", "Our DFT code, r²SCAN+rVV10 single point, 2 runs (36 atoms): 10 s (16 k-points, spin-polarised) and 12 s (80 k-points) on 16 vCPUs (AMD EPYC).", "Our DFT code, r²SCAN+rVV10 relaxation (36 atoms, 16 k-points, 6 steps): 13 s on 16 vCPUs (AMD EPYC).", "Our DFT code, r²SCAN+rVV10 single point with band energies, 4 runs (36 atoms, 16 k-points): from 8 s (bands at 6 k-points) to 26 s (bands at 58 k-points) on 16 vCPUs (AMD EPYC), summing to 61 s.", "Together these used 26 vCPU-minutes."]}}